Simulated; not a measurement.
{"formula": "ZnS2", "space_group": "Pa-3", "property": "electronic permittivity and Born charges", "method": {"name": "HSE06 perturbation theory, with the ions held, on the structure from r²SCAN", "program": "dft", "known_error": "In our tests of HSE06 on 19 crystals without moments, the electronic permittivity was typically 2% from the measured one, and at worst 35% too low."}, "notes": ["The indices and the reflectance, at normal incidence, hold well below the gap and above the vibrations, and the polarisability is by Clausius and Mossotti's relation.", "Tensors have x along a and y in the plane of a and b, and a Born tensor is that of the atom at its site's listed position, with a row for each direction of the field.", "The structure's stability wasn't tested in HSE06.", "The remaining notes are on the crystal's structure and ground state.", "The gap in r²SCAN is typically 20 to 30% too narrow, by our tests."], "structure": {"cell": {"a": 5.949}, "sites": [["Zn", "4a", 0, 0, 0], ["S", "8c", 0.3994, 0.3994, 0.3994]], "relaxed_in": "r²SCAN", "starting_structure": "a calculated one from the Materials Project"}, "values": {"electronic_permittivity": 6.89, "refractive_index": 2.62, "principal_refractive_indices": [2.624, 2.624, 2.624], "birefringence": 0.0, "reflectance_below_the_gap": 0.201, "electronic_polarisability_Å3_per_formula_unit": 8.32, "electronic_permittivity_tensor": [[6.89, 0, 0], [0, 6.89, 0], [0, 0, 6.89]], "born_charges_e": [{"site": "Zn", "mean": 2.79, "tensor": [[2.79, 0.18, -0.24], [-0.24, 2.79, 0.18], [0.18, -0.24, 2.79]]}, {"site": "S", "mean": -1.4, "tensor": [[-1.4, 0.28, 0.28], [0.28, -1.4, 0.28], [0.28, 0.28, -1.4]]}]}, "ground_state": {"method": "r²SCAN", "program": "dft", "energy_above_hull_meV_per_atom": 145, "magnetic_order": "none"}, "run_times": {"this_property": ["HSE06 single point (12 atoms, 3×3×3 k-mesh): 15 s on 16 vCPUs (AMD EPYC).", "HSE06 DFPT permittivity and Born charges with their ground state (12 atoms, 3×3×3 k-mesh, 4×4×4 k-mesh for the field's response in a reduced basis, 8×8×8 k-mesh for the sum of the electric susceptibility, 2×2×2 k-mesh for the exact exchange in that response): 8.5 min on 16 vCPUs (AMD EPYC).", "Together these used 2.3 vCPU-hours."]}}